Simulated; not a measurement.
{"fragment": "CH3CH(CH3)NCCHNC(C)CH3", "formula": "C8H11N2", "face": "CoAl(110)", "about": "Part of a network of reactions for the thermal atomic layer deposition of CoAl on itself. The slab was cut from the crystal at rev-vdW-DF2's lattice (a = 2.839 Å), and is 6.2 Å thick, with its lowest 50% of atoms held and Al and Co outermost. It's the face that NiAl and RhAl have lowest in rev-vdW-DF2, and its surface energy is 5% above that of CoAl's own lowest, (210), at the middle of the film's range of chemical potentials. In rev-vdW-DF2's tests of this slab with Cl, CO and an adatom, a finer k-mesh than the energies' moved an energy of adsorption by up to 0.02 eV (0.8%), a wider cell (where the site was the same) by 0.006 eV (0.3%), and more held layers by 0.04 eV (1.9%), where the percentages are of those energies' mean size. The clean slab has no moment in rev-vdW-DF2, but r²SCAN+rVV10 has a magnetic state that is 41 meV an atom lower, which isn't used.", "method": "Plane-wave PAW DFT. rev-vdW-DF2 made the structures and vibrations, from starts that learned potentials proposed, and r²SCAN+rVV10, optB88-vdW and RPBE are single points on those structures. optB88-vdW is close kin to rev-vdW-DF2, so their agreement shows little, and RPBE has no dispersion, so it binds large fragments too weakly. A star marks what is adsorbed. Each fragment is alone in its cell on a clean face, where a film that grows is crowded and rough. Energies are electronic, with no zero-point energy unless they say so. The slab is Al56Co56, with its lowest 56 atoms held, in a cell of 1.60 nm² by 25 Å, with a dipole correction. Its k-mesh is 2×2 shifted for structures and 2×2 shifted for energies, which are extrapolated from a Gaussian smearing of 0.2 eV. Each energy had a search for lower electronic states. rev-vdW-DF2's also tested for a magnet, and the other methods have spin only where it found one. Free molecules and solids were relaxed in rev-vdW-DF2 too, in cells and meshes of their own, and each method has one cutoff for them and the slab. Atoms count as bonded within 1.22 times the sum of their covalent radii plus 0.1 Å, and hollows of different stacking aren't told apart. Wavenumbers are with the slab held still, so by the reduced mass the stretch of a bond to one of its atoms is too low, by up to about half where that atom is much the lighter.", "search": "The learned potential PET-MAD relaxed 112 starts, which were made by docking it at random sites. It then tried 96 changes to the lowest. Another learned potential relaxed 144 more starts. DFT relaxed 4 of the proposed structures.", "known_errors": ["Against 9 binding energies of H, O and small molecules on Ru, Rh and Ir, derived from measurements, the mean absolute error was 0.33 eV (29% of the mean size) in rev-vdW-DF2, 0.49 (43%) in r²SCAN+rVV10, 0.33 (29%) in optB88-vdW and 0.29 (25%) in RPBE. In rev-vdW-DF2, all of them were too strong. RPBE's error is mostly that of NH₃ and two alkanes, which it binds too weakly or not at all. In rev-vdW-DF2, 7 differences between them of over 0.2 eV (0.61 on average) were 25% off, and 100% had the right sign. So rev-vdW-DF2 missed our pass mark (0.2 eV and 25%, with differences under 50% off and 85% right in sign). Trends between faces are barely tested. No measured case had a halogen, a precursor or a large ligand, or was on Mo or a compound.", "A random 75 early fragments were searched again, about three times as hard and from another seed. In rev-vdW-DF2 that found a state over 0.1 eV lower (3% of a mean formation energy) in 6 of them, by at most 0.8 eV. The larger ones among them had had about 50 to 65 starts on PET-MAD, where later ones have 112."], "first_starts_that_became_something_else_on_PET-MAD": {"cyclo[C(CH3)CC(NCH(CH3)2)CHN]*": 4, "cyclo[C(CH3)CN(CH(CH3)2)CCHN]*": 1}, "formation_energy_eV": {"reaction": "8 CH4(g) + 2 NH3(g) → CH3CH(CH3)NCCHNC(C)CH3* + 13.5 H2(g)", "rev-vdW-DF2": 7.09, "r²SCAN+rVV10": 8.07, "optB88-vdW": 7.07, "RPBE": 10.52, "range": "3.45 eV, 42% of their mean size (1.00 eV without RPBE)", "signs": "agree"}, "in_rev-vdW-DF2": {"bonded": "C to 1 Al and 2 Co (×2); C to 1 Co; N to 1 Al; C to 1 Al; N to 1 Al and 1 Co", "bonds_to_the_slab_Å": {"C1–Co(s)": [1.79, 1.91], "C1–Al(s)": [2.2], "C2–Co(s)": [2.14], "N7–Al(s)": [2.0], "C8–Al(s)": [2.5], "C10–Co(s)": [1.89, 2.29], "C10–Al(s)": [2.37], "N11–Al(s)": [2.02], "N11–Co(s)": [2.06]}, "own_bonds_Å": {"C1–C2": 1.43, "C2–C3": 1.5, "C2–N7": 1.4, "N7–C8": 1.35, "C8–C10": 1.45, "C10–N11": 1.4, "N11–C12": 1.49, "C12–C14": 1.53, "C12–C18": 1.52}, "bader_charge_e": -2.4, "bader_charges_e": {"C1": -0.87, "C2": 0.31, "C3": 0.03, "N7": -1.37, "C8": 0.33, "C10": -0.03, "N11": -1.26, "C12": 0.33, "C14": 0.02, "C18": 0.0}, "work_function_eV": {"clean": 5.01, "with_it": 4.2}, "d_band_centre_of_the_bonded_atoms_when_clean_eV": -0.72, "largest_move_of_a_slab_atom_Å": 0.25, "poses_and_their_eV_above_it_on_the_structures_mesh": [["C to 1 Al and 2 Co (×2); C to 1 Co; N to 1 Al; C to 1 Al; N to 1 Al and 1 Co", 0.0], ["C to 1 Al and 2 Co (×2); C to 1 Co; N to 1 Al; C to 1 Al; N to 1 Al and 1 Co", 0.02], ["C to 1 Al and 2 Co (×2); N to 1 Al and 1 Co", 0.43]], "structure_Å": "C1 0.00 0.00 1.11; C2 0.50 1.05 1.94; C3 1.40 0.91 3.12; H4 0.83 1.02 4.06; H5 2.19 1.68 3.11; H6 1.88 -0.08 3.12; N7 -0.17 2.25 1.68; C8 0.15 3.49 2.14; H9 0.79 3.59 3.02; C10 -0.30 4.59 1.32; N11 -0.12 5.94 1.64; C12 0.28 6.32 3.02; H13 1.14 5.67 3.31; C14 -0.90 6.06 3.96; H15 -0.61 6.25 5.00; H16 -1.73 6.73 3.70; H17 -1.27 5.02 3.88; C18 0.73 7.76 3.11; H19 1.65 7.94 2.52; H20 -0.05 8.45 2.75; H21 0.95 8.02 4.16; Al(s) 1.15 -1.55 0.05; Co(s) 1.12 0.95 -0.11; Co(s) -1.17 -0.56 -0.12; Al(s) -1.32 1.97 0.07; Al(s) 1.15 3.43 -0.15; Co(s) 1.04 5.84 -0.06; Co(s) -1.26 4.38 -0.29; Al(s) -1.27 6.84 0.23"}, "run_times": ["a search for a fragment's poses with the learned potential PET-MAD (133 atoms): 1,011 s on 16 vCPUs (Intel Xeon).", "relaxations with a learned potential, and not DFT (133 atoms): 34 s on one shared H100.", "rev-vdW-DF2 relaxation of a slab, 5 runs (112 to 133 atoms): 90 to 305 s each on 16 vCPUs (AMD EPYC).", "rev-vdW-DF2 single point on a slab, with a search for lower electronic states, 3 runs (112 to 133 atoms): 39 to 1,155 s each on 16 vCPUs (AMD EPYC).", "r²SCAN+rVV10 single point on a slab, with a search for lower electronic states, 2 runs (112 to 133 atoms): 148 to 229 s each on 16 vCPUs (AMD EPYC).", "optB88-vdW single point on a slab, with a search for lower electronic states, 2 runs (112 to 133 atoms): 51 to 59 s each on 16 vCPUs (AMD EPYC).", "RPBE single point on a slab, with a search for lower electronic states, 2 runs (112 to 133 atoms): 36 to 37 s each on 16 vCPUs (AMD EPYC).", "rev-vdW-DF2 force constants of an adsorbate by finite differences in the DFT code, 4 runs (133 atoms): 649 to 3,036 s each on 16 vCPUs (AMD EPYC, Intel Xeon)."]}